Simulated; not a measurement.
{"formula": "Au2O3", "space_group": "Fdd2", "property": "Seebeck coefficient against doping and temperature", "of": {"carriers": "electrons"}, "method": {"name": "Boltzmann equation at a constant relaxation time, on HSE06's bands with spin–orbit coupling, as our own script fitted them to its levels and r²SCAN's", "program": "The DFT code and BoltzTraP2 26.3.1"}, "notes": ["BoltzTraP2 interpolated the bands from 253 k-points that symmetry leaves distinct, and misses further points near the edges by about 3 meV.", "Each mass is that of one parabolic band with as many electrons and the same conductivity or Seebeck coefficient.", "The values without an axis are for grains of all orientations side by side.", "While one sign of carrier conducts, the coefficient depends on how the relaxation time changes with energy, and not on its length. The second set of values has scattering in proportion to the density of states, which in doped crystals missed measurements by more, nearly always falling short, and sometimes had the wrong sign.", "The highest power factor is sought among the dopings of 10¹⁷ to 10²¹ per cm³ that give the coefficient the carriers' own sign, and leave the Fermi level within 0.5 eV of the gap.", "Doping only moves the Fermi level in the static crystal's bands, which is crude at 10²¹ per cm³. Phonon drag and polarons are left out, and whether the crystal can be so doped or so heated isn't calculated.", "The remaining notes are on the crystal's structure and ground state.", "In our tests on compounds of Rh, Ir, Pd, Pt or Au with oxygen or a halogen, the gap in r²SCAN was typically 30 to 50% narrower than HSE06's, which may itself be too wide."], "caution": "Some of these results are doubtful; see the notes after them.", "values": {"net_doping_per_cm3": [1e+18, 1e+19, 1e+20, 1e+21], "seebeck_coefficient_microvolt_per_K": {"300 K": [-558, -362, -184, -70], "600 K": [-674, -476, -284, -121], "900 K": [-732, -534, -338, -155]}, "seebeck_coefficient_with_scattering_by_density_of_states_microvolt_per_K": {"300 K": [-482, -286, -111, -18], "600 K": [-586, -389, -199, -57], "900 K": [-651, -453, -259, -92]}, "seebeck_coefficient_by_axis_microvolt_per_K": {"a": {"300 K": [-564, -368, -192, -76], "600 K": [-685, -487, -295, -128], "900 K": [-740, -542, -346, -160]}, "b": {"300 K": [-545, -349, -169, -64], "600 K": [-658, -460, -269, -113], "900 K": [-722, -524, -329, -152]}, "c": {"300 K": [-563, -367, -189, -67], "600 K": [-676, -478, -285, -119], "900 K": [-731, -532, -336, -152]}}, "conductivity_over_relaxation_time_1e18_per_ohm_m_s": {"300 K": [0.029, 0.29, 2.8, 22], "600 K": [0.024, 0.24, 2.4, 20], "900 K": [0.02, 0.2, 2.0, 17]}, "conductivity_over_relaxation_time_by_axis_1e18_per_ohm_m_s": {"a": {"300 K": [0.031, 0.31, 3.0, 28], "600 K": [0.028, 0.28, 2.8, 25], "900 K": [0.025, 0.25, 2.4, 22]}, "b": {"300 K": [0.028, 0.28, 2.6, 17], "600 K": [0.021, 0.21, 2.0, 15], "900 K": [0.016, 0.16, 1.6, 13]}, "c": {"300 K": [0.027, 0.27, 2.7, 22], "600 K": [0.024, 0.24, 2.3, 20], "900 K": [0.02, 0.2, 2.0, 17]}}, "fermi_level_above_the_conduction_band_bottom_eV": {"300 K": [-0.1, -0.04, 0.03, 0.17], "600 K": [-0.27, -0.15, -0.02, 0.15], "900 K": [-0.47, -0.29, -0.1, 0.11]}, "conductivity_mass_in_electron_masses": {"300 K": [0.97, 0.98, 1.0, 1.3], "600 K": [1.2, 1.2, 1.2, 1.4], "900 K": [1.4, 1.4, 1.4, 1.6]}, "seebeck_mass_in_electron_masses": {"300 K": [1.6, 1.7, 1.8, 2.4], "600 K": [2.0, 2.0, 2.1, 2.3], "900 K": [2.1, 2.1, 2.1, 2.1]}, "highest_power_factor_over_relaxation_time_1e10_W_per_m_K2_s": {"300 K": 12, "600 K": 30, "900 K": 42}, "doping_at_that_power_factor_per_cm3": {"300 K": 4e+20, "600 K": 7e+20, "900 K": 8e+20}, "seebeck_coefficient_at_that_power_factor_microvolt_per_K": {"300 K": -103, "600 K": -148, "900 K": -170}, "gap_of_these_bands_eV": 2.47}, "structure": {"cell": {"a": 10.539, "b": 12.871, "c": 3.907}, "sites": [["Au", "16b", 0.1168, 0.2045, 0], ["O", "8a", 0, 0, 0.0648], ["O", "16b", 0.0188, 0.3321, 0.1348]], "relaxed_in": "r²SCAN", "starting_structure": "a measured one from the Crystallography Open Database"}, "ground_state": {"method": "r²SCAN", "program": "dft", "energy_above_hull_meV_per_atom": 0, "magnetic_order": "none"}, "notes_on_the_results": {"notes": ["The bands are r²SCAN's, corrected by a fit to HSE06's own levels at 54 k-points. Near the edges the fit misses a point that is left out of it by about 9 meV, on average.", "The bands have a gap of 2.47 eV, against a gap of 1.27 eV in r²SCAN with spin–orbit coupling.", "Within 0.3 eV of their bottom, the conduction bands have minima at a point near k = (1, 0.61, 0.26) (4 valleys, with one spin) and at a point near k = (1, 0.65, 0.24) (2 valleys, with one spin, 0.08 eV higher). Here k is in the reciprocal axes of the conventional cell. Valleys with a barrier of under 15 meV between them count as one. Where the coupling parts the spins, a valley that is named for a point may lie beside it."], "on_the_method": {"known_error": "In our only tests with gaps over 1 eV in r²SCAN, on three oxides and TiCoSb, whose gaps reach 2.2 eV, it fell short of all 14 measured coefficients, typically by a third."}}, "run_times": {"this_property": ["r²SCAN+SOC single point with band energies, 5 runs (10 atoms, 81 k-points): from 11 s (bands at 12 k-points) to 32 s (bands at 98 k-points) on 16 vCPUs (AMD EPYC), summing to 1.7 min.", "r²SCAN+SOC single point with band energies, 2 runs (10 atoms, 81 k-points): 25 s (bands at 9 k-points) and 36 s (bands at 4 k-points) on 4 vCPUs (AMD EPYC).", "Gaussian-process model of a hybrid's correction to the bands, 4 runs: 2 to 3 s each on 4 vCPUs (AMD EPYC), summing to 10 s.", "HSE06+SOC single point with band energies, 3 runs (10 atoms, 45 k-points, light settings): from 1.8 min (bands at 12 k-points) to 2.8 min (bands at 18 k-points) on 16 vCPUs (AMD EPYC), summing to 6.9 min.", "BoltzTraP2, band interpolation and Boltzmann transport (10 atoms, 18 bands, 253 irreducible k-points): 12 s on 4 vCPUs (AMD EPYC).", "BoltzTraP2, band interpolation and search for valleys (10 atoms, 18 bands, 253 irreducible k-points): 5 s on 4 vCPUs (AMD EPYC).", "Together these used 2.4 vCPU-hours."]}}